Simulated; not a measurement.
{"formula": "Sr3In2P4", "space_group": "Pnnm", "property": "point defect", "of": {"defect": "Dy on Sr's site", "site": ["Sr", "2a", 0, 0, 0]}, "method": {"name": "HSE06 supercell at one k-point, with the atoms held where r²SCAN+rVV10 left them after a search in PBEsol, and corrected for its size, with the 4f electrons of Dy held in the core, as many as Dy³⁺ has", "program": "VASP 6.6.1, with our DFT code for the band gap and the permittivities, and pydefect 0.10.1 for the correction", "known_error": "This sort of defect wasn't checked systematically, but donors' levels deeper than 0.1 eV were 0.3 eV from measured ones on average, and anion vacancies' 0.5 eV; any level at which the 4f shell of Dy gains or loses an electron is missing, and so is any charge that needs one."}, "notes": ["Charges from +1 to −1 were calculated, in a supercell of 72 atoms whose images lie 11.0 Å apart. There, at one mean-value k-point, away from Γ, VASP relaxed eleven defect structures with PBEsol, and then, with r²SCAN+rVV10, the best at each charge that the defect held. A relaxation stops, often at its first step in the second functional, once it is predicted to gain under 4 meV more in the first or 8 meV in the second, and that gain is counted. One that runs out of steps may have up to 50 meV left. The size correction (after Kumagai and Oba) uses a static permittivity of 14.8 to 17.5 by axis. Of two sites it is on the one that is lowest at a charge of +1, by 0.55 eV in PBEsol. Its other charges were started only there, and on another site its levels may differ.", "The 4f electrons of Dy are held in the core, so any band edge, level or trapping that they would bring is left out.", "Only the nearest neighbours are listed, so longer bonds may be left out.", "A shallow level's depth isn't the hybrid's own, since the model takes its mass and permittivity from the study in r²SCAN."], "caution": "The crystal's structure or ground state is in some doubt; see the notes after the results.", "values": {"host_band_gap_eV": 1.33, "stable_charges": [1, 0], "transition_levels": [{"charges": "+1/0", "above_valence_band_eV": 1.32, "below_conduction_band_eV": 0.01, "kind": "shallow donor"}]}, "structure": {"cell": {"a": 6.849, "b": 16.289, "c": 4.297}, "sites": [["Sr", "2a", 0, 0, 0], ["Sr", "4g", 0.2883, 0.1985, 0], ["In", "4g", 0.1341, 0.4146, 0], ["P", "4g", 0.2388, 0.5676, 0], ["P", "4g", 0.2453, 0.8339, 0]], "relaxed_in": "r²SCAN+rVV10", "starting_structure": "a calculated one from the Materials Project"}, "ground_state": {"method": "r²SCAN+rVV10", "program": "our DFT code", "energy_above_hull_meV_per_atom": 0, "magnetic_order": "none"}, "notes_on_the_results": {"notes": ["VASP then ran HSE06 on two of the defect's structures and on the perfect cell, with the atoms held. Those are the states that were stable in r²SCAN or might become so, and the hybrid hasn't tested any other charge. The valence-band top is the perfect cell's highest level, moved by r²SCAN's step from its k-point to the true top, and the gap of 1.3 eV is HSE06's by our DFT code.", "As the Fermi level rises through the gap, the defect's charge goes from +1 to 0. (+1/0) is shallow: no deeper state of its electron was found, and a hydrogen-like model with a calculated band mass of 0.2 free-electron masses binds it by roughly 0.011 eV. No negative state was found to be stable in the gap.", "Counting from the valence-band top, the study from r²SCAN+rVV10's energies, in the same gap, has (+1/0) shallow, about 0.011 eV from the conduction-band bottom by a hydrogen-like model.", "At a charge of +1, it has 6 P at 2.86 to 3.01 Å and 4 In at 3.57 Å, where Sr had 6 P at 3.01 to 3.18 Å and 4 In at 3.58 Å.", "The remaining notes are on the crystal's structure and ground state.", "Learned potentials relaxed some other structures of this formula and put them higher, and DFT didn't calculate them, so one may still be lower.", "At its size, the gap in r²SCAN+rVV10 is typically 20 to 40% too narrow, by our tests, and can be under half the real one."]}, "run_times": {"this_property": ["Our DFT code, r²SCAN single point, 2 runs (18 atoms): 14 s (24 k-points) and 25 s (84 k-points) on 4 vCPUs (AMD EPYC).", "Our DFT code, r²SCAN single point with band energies (18 atoms, 24 k-points, bands at 44 k-points): 10 s on 16 vCPUs (AMD EPYC).", "Our DFT code, r²SCAN single point with band energies (18 atoms, 24 k-points, bands at 4 k-points): 10 s on 4 vCPUs (AMD EPYC).", "Our DFT code, HSE06 single point (18 atoms, 30 k-points): 86 s on 32 vCPUs (AMD EPYC).", "Our DFT code, r²SCAN single point with band energies (18 atoms, 64 k-points, bands at 4 k-points): 21 s on 4 vCPUs (AMD EPYC).", "Our DFT code, r²SCAN DFPT Γ-point phonons, permittivity and Born charges with their ground state (18 atoms, 48 k-points, 234-point k-mesh for the density and further k-points of its own for the field's response): 3.0 min on 16 vCPUs (AMD EPYC).", "pydefect, finite-size charge corrections, 20 runs: 2 to 5 s each on 4 vCPUs (AMD EPYC), summing to 55 s.", "Its runs, timed or not, include those on the perfect crystal, and the semilocal search for the defect's structures."]}}